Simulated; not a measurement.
{"formula": "Cu2SbF8", "space_group": "C2/m", "property": "relaxed structure and formation energy", "method": {"name": "r²SCAN+U (U = 3 eV on Cu)", "program": "dft", "known_error": "On oxides, oxysalts and halides of mono- and divalent Cu in our tests, each left out of the fit of its elements' energies, it missed measured formation enthalpies by 0.02 eV per atom on average. Its competing phases and elements may have used any of our builds. Put on one zero, their energies agreed within 0.13 meV per atom in nine of ten, but about one magnetic run in fifty ended in another state."}, "notes": ["A learned potential took the relaxation's first steps, and DFT finished it. No distortion of lower symmetry was looked for, except any that an order of spins or orbitals brings, so the crystal may be unstable against one.", "The values with spin–orbit coupling rest on a further run, with no atom moved and the spins started along c. All the others leave it out.", "The hull is built from a list of measured and predicted phases of these elements, in the same method. Most of those were relaxed by a learned potential and then loosely by DFT, which in a few left the potential's cell as it was.", "The energies of the metals with a U, and of O₂, F₂ and Cl₂, each have a shift that is fitted to measured formation enthalpies.", "The states at the Fermi level are averaged over about 0.1 eV.", "A label such as F1 counts that element's sites, in the structure's order.", "The formation energy is relative to Cu's fitted energy, rhombohedral Sb and F₂'s fitted energy.", "Our list of phases has no other structure of this formula, so none was compared.", "r²SCAN+U can choose the wrong magnetic order, or give one to a crystal that really has none."], "caution": "Some of these results are doubtful; see the notes after them.", "values": {"formation_energy_eV_per_atom": -2.064, "energy_above_hull_meV_per_atom": 97, "band_gap_eV": 0.0, "states_at_fermi_level_per_eV_per_atom": 0.16, "unenhanced_sommerfeld_coefficient_mJ_per_K2_per_mol_of_atoms": 0.37, "density_g_per_cm3": 4.6, "volume_Å3_per_atom": 13.16, "magnetic_order": "ferromagnetic", "kind_of_order_is_decided_in_this_method": false, "net_moment_μB_per_formula_unit": 1.0, "formation_energy_with_spin_orbit_eV_per_atom": -2.06, "band_gap_with_spin_orbit_eV": 0.0, "states_at_fermi_level_with_spin_orbit_per_eV_per_atom": 0.16, "dimensions_of_bonding": 3, "is_polar": false, "nearest_neighbours_Å": {"Sb–F": 1.89, "Cu–F": 1.97}, "neighbours": {"Cu": "6 F at 1.97 to 2.36 Å [CuF₆ octahedron, uneven bonds, angles 85 to 95°]", "Sb": "6 F (4 at 1.89 and 2 at 1.92 Å) [SbF₆ octahedron]", "F1": "1 Sb at 1.92 Å and 1 Cu at 2.01 Å (Sb–F–Cu 145°)", "F2": "3 Cu (1 at 1.97, 1 at 2.10 and 1 at 2.12 Å)", "F3": "1 Sb at 1.89 Å and 1 Cu at 2.36 Å (Sb–F–Cu 140°)"}, "shortest_distances_of_other_pairs_Å": {"Cu–Cu": 2.95, "Cu–Sb": 3.74}, "lowest_mixture_of_other_formulas": [{"formula": "CuF2", "space_group": "P2_1/c", "share_of_atoms": 0.455, "formation_energy_eV_per_atom": -1.878, "structure_is_from": "the Materials Project"}, {"formula": "CuSbF7", "space_group": "Imma", "share_of_atoms": 0.273, "formation_energy_eV_per_atom": -2.29, "structure_is_by_analogy": true}, {"formula": "Sb2F7", "space_group": "P2_1/m", "share_of_atoms": 0.273, "formation_energy_eV_per_atom": -2.505, "structure_is_from": "the Materials Project"}], "energy_above_that_mixture_meV_per_atom": 97}, "structure": {"cell": {"a": 9.246, "b": 7.424, "c": 4.219, "beta": 90.34}, "sites": [["Cu", "4i", 0.3874, 0, 0.7466], ["Sb", "2a", 0, 0, 0], ["F", "4i", 0.1704, 0, 0.7426], ["F", "4i", 0.3998, 0, 0.2491], ["F", "8j", 0.089, 0.1833, 0.2428]], "relaxed_in": "r²SCAN+U (U = 3 eV on Cu)", "before_relaxation": {"source": "a calculated one from the Alexandria database", "space_group": "C2/m", "cell": {"a": 9.309, "b": 7.465, "c": 4.319, "beta": 90.52}, "sites": [["Cu", "4i", 0.3863, 0, 0.7448], ["Sb", "2a", 0, 0, 0], ["F", "4i", 0.1722, 0, 0.7418], ["F", "4i", 0.4026, 0, 0.2502], ["F", "8j", 0.091, 0.1857, 0.2402]]}}, "notes_on_the_results": {"notes": ["Through its 6 F, Cu shares edges with 2 Cu, and corners with 2 Cu (Cu–F–Cu 174°) and 3 Sb. Through its 6 F, Sb shares corners with 6 Cu.", "The magnetic order is undecided, since the lowest states are too close to rank with confidence.", "Occupations of the d shells' natural orbitals, out of 1 for each spin, with U = 3 eV on Cu: Cu, majority 1.00 × 3, 0.99 × 2 and minority 1.00 × 3, 0.99, 0.58.", "The electrons with a U may settle in several states, and this is the lowest that a search found in this cell.", "Its Fermi level lies about 0.5 eV above a gap of about 1.3 eV, with 1 electron between them for every 11 atoms.", "The crystal comes out as a metal with its U, which suits insulators: a U favours moments, and an order of charges or orbitals that would open a gap can be missed."]}, "run_times": {"relaxation_and_ground_state": ["The learned potential PET-MAD, first guess at the structure, which DFT may not use (11 atoms): 14 s on 4 vCPUs (AMD EPYC).", "r²SCAN+U single point, 5 runs (11 atoms): from 8 s (40 k-points, spin-polarised, light settings) to 15 s (72 k-points, spin-polarised) on 4 vCPUs (AMD EPYC), summing to 59 s.", "r²SCAN+U single point, 16 runs (spin-polarised, light settings): from 6 s (11 atoms, 192 k-points) to 23 s (44 atoms, 48 k-points) on 16 vCPUs (AMD EPYC), summing to 3.4 min.", "r²SCAN+U search for the lowest filling of the orbitals, 2 runs (11 atoms, 16 k-points, spin-polarised, light settings): 9 to 37 s each on 4 vCPUs (AMD EPYC).", "r²SCAN+U relaxation, 5 runs (spin-polarised): from 18 s (11 atoms, 250 k-points, 4 steps) to 99 s (22 atoms, 360 k-points, 5 steps) on 16 vCPUs (AMD EPYC), summing to 3.4 min.", "r²SCAN+U single point with band energies, 2 runs (11 atoms, 720 k-points, spin-polarised): 21 s (bands at 10 k-points) and 45 s (bands at 438 k-points) on 16 vCPUs (AMD EPYC).", "r²SCAN+U single point with density of states (11 atoms, 128 k-points, 1,024-point k-mesh for the density of states, spin-polarised): 11 s on 16 vCPUs (AMD EPYC).", "r²SCAN+U+SOC single point with density of states (11 atoms, 128 k-points, 1,024-point k-mesh for the density of states): 47 s on 16 vCPUs (AMD EPYC).", "Together these used 2.5 vCPU-hours."]}}